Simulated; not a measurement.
{"material": "amorphous SiO₂/largely crystalline HfO₂ with an oxide layer of 75% Be and 25% Ge", "family": "dipole layers between amorphous silica and largely crystalline hafnia", "design": {"dopant": "Be", "codopant": "Ge", "share": 25}, "added_cations_1e14_per_cm2": {"Be": 5.44, "Ge": 1.81}, "method": "Learned potentials made this structure. NEP89 quenched the two films, and PET-MAD relaxed them, and then, with every mass set to 25 u, melted the middle of the stack at 5000 K, held it at 3200 K for 4.5 ps, cooled it to 1400 K in 9 ps and then to 100 K, and relaxed it. r²SCAN at 500 eV (PAW, Γ point, dipole correction) then relaxed it for up to 12 steps, towards 0.12 eV/Å. Atoms tagged 0 stayed where the potentials put them, and those tagged 2 moved as one body. The undoped stacks' and crystalline oxides' values were calculated beforehand in the DFT code, with the same PAW files. A threshold shift is the vacuum step of a blank, which is the same stack with a layer of HfO₂, less this stack's.", "check_against_measurements": "This method missed its check: for six elements, differences between mean shifts were 0.32 V off, where 0.25 was allowed and predicting no change gives 0.44. That supports a large change's direction, and not its size. The other quantities are unchecked. No measured shift was compared for Be. No measured shift was compared for Ge.", "limits": "There is no silicon channel, gate metal or fixed charge, and the layer was put at the interface by hand. The potentials have no explicit long-range electrostatics. PET-MAD's energies favour large dipoles more than r²SCAN's do, so it probably exaggerates differences between layers. The slab's free faces can set its gap. The melt's height is fixed by an assumed volume for each oxide, which the added thickness mostly repeats.", "note": "This is one small glass. Its step scatters from glass to glass by 0.6 to 1.2 V, depending on the layer, so only the mean of many is a prediction. A state's shares are as the DFT code divides it among the atoms, and another division would give other shares.", "zero_of_the_shifts": "The blank only adds HfO₂ to HfO₂, which should shift nothing, yet its vacuum step lies 0.26 ± 0.05 V from that of the stack with no layer, for an unknown cause. So the zero of these shifts is unsure by about that much, and those from the blank were mostly more negative than the measured ones.", "threshold_shift_of_all_cells_V": {"mean": 0.095, "standard_error": 0.079, "cells": 124, "mean_from_the_stack_with_no_layer": 0.355}, "r2SCAN": {"vacuum_step_hafnia_less_silica_eV": -1.11, "slab_gap_eV": 4.24, "highest_filled_state_shares": {"Si": 0.0, "O": 0.95, "Hf": 0.05, "Be": 0.0, "Ge": 0.0}, "lowest_empty_state_shares": {"Si": 0.03, "O": 0.55, "Hf": 0.15, "Be": 0.04, "Ge": 0.23}, "threshold_shift_V": -0.416, "largest_force_left_eV_per_angstrom": 0.111, "dopants": {"Be": {"effective_coordination_number": 3.07, "oxygen_bond_angstrom": 1.567, "share_of_its_oxygens_on_Si": 0.22, "share_of_its_oxygens_on_Hf": 0.72}, "Ge": {"effective_coordination_number": 3.95, "oxygen_bond_angstrom": 1.78, "share_of_its_oxygens_on_Si": 0.29, "share_of_its_oxygens_on_Hf": 0.43}}, "Si_O_Si_bridges": 45, "oxygens_on_one_Si": 6, "O_O_bonds": 0}, "structure_from_the_learned_potentials": {"cell_angstrom": [10.5, 10.5, 28.0], "elements": "Si Si O O Si O Si O Si Si O O O O O O Si O O Si O O Si O O O O O Si O O O O Si O O Si Si O O Si O Si Si O O Si Si O O O O O O Si O O O O O O O Si O O Si O Si Si O O Si O O O Hf Hf O Hf Hf O Hf Hf O O O O O O Hf O O O O O O O O O Hf Hf O O O Hf Hf O O O Hf O O O O Hf O Hf O O Hf Hf O Hf Hf Hf Hf O O O O O Hf O Hf O O O O O Hf O O O Hf Be O O Be O Be O Ge O Ge O O Be Be O O O Be", "tags": "101011110001111000100001101100000001100111100011101010011100011000010001112212221112122122111221222121121112122221211122121121211122221121211122111111111111111111", "positions_angstrom": [[10.423, 3.287, 12.199], [3.743, 7.962, 6.17], [6.89, 9.322, 15.491], [6.683, 7.696, 8.065], [9.427, 6.27, 11.86], [1.262, 7.842, 9.483], [6.206, 9.81, 11.981], [2.712, 5.616, 9.223], [7.82, 4.75, 7.223], [2.595, 2.684, 7.499], [5.491, 1.182, 6.336], [2.33, 4.193, 17.618], [5.525, 5.46, 12.584], [7.542, 3.699, 15.952], [5.857, 9.758, 10.398], [7.615, 5.301, 8.741], [2.109, 6.927, 8.479], [10.08, 1.79, 8.335], [7.915, 6.472, 12.39], [6.416, 6.373, 8.949], [4.412, 10.348, 8.298], [3.906, 3.559, 7.818], [4.159, 0.345, 6.762], [7.641, 0.014, 12.053], [10.409, 7.671, 17.043], [9.396, 4.462, 7.059], [4.865, 2.923, 12.601], [4.378, 1.345, 10.555], [6.806, 7.455, 6.453], [1.114, 6.364, 7.347], [6.284, 1.548, 8.832], [2.072, 2.208, 8.935], [2.573, 7.153, 5.317], [4.028, 4.717, 8.939], [5.128, 5.672, 8.286], [0.354, 3.09, 10.65], [10.138, 7.944, 9.57], [6.64, 1.864, 7.267], [7.368, 5.939, 6.197], [2.966, 4.89, 12.37], [8.699, 0.743, 13.062], [9.794, 4.775, 12.247], [10.498, 8.957, 12.258], [9.496, 8.738, 6.525], [3.752, 9.564, 5.87], [1.523, 3.654, 6.826], [4.239, 1.436, 12.172], [0.666, 1.837, 9.635], [4.584, 4.226, 10.37], [0.493, 5.216, 5.13], [6.046, 8.251, 12.652], [6.892, 3.44, 6.99], [9.334, 2.118, 12.488], [9.544, 8.254, 8.086], [1.056, 6.641, 5.755], [9.569, 6.565, 10.259], [9.853, 9.019, 10.754], [0.934, 0.574, 10.58], [3.296, 7.754, 7.734], [2.926, 1.389, 6.608], [8.011, 1.134, 6.87], [9.801, 10.053, 13.212], [4.435, 4.375, 11.957], [10.473, 7.84, 5.572], [5.292, 7.533, 5.837], [9.605, 1.288, 6.841], [10.063, 10.273, 6.46], [5.252, 0.493, 9.511], [0.107, 3.94, 6.122], [7.954, 8.522, 5.983], [10.096, 2.412, 5.733], [6.398, 6.738, 12.027], [2.745, 0.528, 17.136], [5.592, 0.651, 17.29], [1.842, 4.024, 21.053], [8.561, 0.522, 22.435], [6.827, 2.289, 17.518], [4.56, 7.528, 20.86], [3.314, 0.525, 22.445], [5.975, 2.274, 21.335], [5.696, 6.2, 15.196], [1.566, 9.188, 17.437], [1.622, 2.241, 17.528], [9.812, 4.027, 20.849], [0.466, 2.28, 19.181], [9.811, 0.526, 20.853], [4.61, 2.278, 22.811], [8.401, 5.526, 18.825], [4.56, 0.528, 20.857], [0.728, 5.775, 21.335], [1.002, 3.313, 13.45], [6.15, 6.822, 10.457], [8.03, 0.526, 17.05], [9.809, 7.526, 20.85], [1.841, 7.527, 21.055], [7.54, 7.416, 17.71], [9.859, 2.277, 22.809], [7.419, 9.276, 22.859], [7.418, 5.77, 22.864], [6.803, 9.308, 17.625], [5.975, 9.275, 21.337], [5.69, 5.84, 19.053], [5.018, 8.202, 17.03], [2.168, 2.275, 22.87], [9.391, 7.483, 18.731], [9.499, 0.553, 18.678], [8.418, 9.349, 18.94], [2.169, 9.275, 22.87], [0.412, 9.209, 19.126], [3.313, 7.525, 22.447], [7.09, 0.524, 21.043], [4.56, 4.032, 20.859], [1.84, 0.525, 21.057], [5.606, 9.295, 19.255], [0.728, 2.274, 21.338], [5.246, 3.715, 17.059], [5.6, 4.32, 15.214], [9.483, 5.742, 15.343], [9.86, 9.271, 22.809], [8.564, 7.521, 22.436], [9.732, 4.06, 18.753], [7.417, 2.272, 22.858], [4.179, 0.499, 18.709], [4.093, 7.526, 18.762], [0.727, 9.274, 21.338], [5.286, 8.134, 15.066], [7.091, 4.025, 21.045], [3.057, 9.294, 18.92], [1.702, 5.855, 14.839], [2.39, 7.254, 17.57], [7.087, 7.523, 21.051], [3.313, 4.024, 22.446], [9.859, 5.772, 22.806], [8.563, 4.022, 22.434], [3.194, 5.762, 19.303], [0.301, 0.514, 17.209], [4.61, 5.776, 22.821], [3.611, 8.628, 14.336], [2.167, 5.775, 22.866], [4.124, 4.043, 18.783], [3.674, 3.914, 14.808], [3.127, 2.235, 18.956], [4.612, 9.277, 22.816], [5.973, 5.772, 21.342], [2.161, 8.764, 13.953], [8.029, 1.079, 14.456], [1.093, 8.432, 15.077], [1.968, 5.771, 18.27], [2.729, 1.209, 12.554], [7.044, 6.151, 18.417], [8.408, 2.401, 18.761], [0.335, 6.84, 15.447], [10.194, 3.605, 16.871], [2.248, 4.471, 13.944], [10.303, 7.378, 12.701], [0.484, 5.762, 19.085], [7.754, 0.115, 15.527], [9.11, 4.332, 15.91], [5.183, 0.254, 12.808], [5.7, 2.39, 19.214], [1.591, 9.292, 12.482], [1.808, 0.266, 11.795]]}, "structure_after_r2SCAN": {"cell_angstrom": [10.5, 10.5, 28.0], "elements": "Si Si O O Si O Si O Si Si O O O O O O Si O O Si O O Si O O O O O Si O O O O Si O O Si Si O O Si O Si Si O O Si Si O O O O O O Si O O O O O O O Si O O Si O Si Si O O Si O O O Hf Hf O Hf Hf O Hf Hf O O O O O O Hf O O O O O O O O O Hf Hf O O O Hf Hf O O O Hf O O O O Hf O Hf O O Hf Hf O Hf Hf Hf Hf O O O O O Hf O Hf O O O O O Hf O O O Hf Be O O Be O Be O Ge O Ge O O Be Be O O O Be", "tags": "101011110001111000100001101100000001100111100011101010011100011000010001112212221112122122111221222121121112122221211122121121211122221121211122111111111111111111", "positions_angstrom": [[10.324, 3.322, 12.129], [3.743, 7.962, 6.17], [6.523, 9.564, 15.353], [6.683, 7.696, 8.065], [9.279, 6.298, 11.856], [1.231, 7.81, 9.5], [6.109, 9.83, 11.96], [2.714, 5.618, 9.218], [7.82, 4.75, 7.223], [2.595, 2.684, 7.499], [5.491, 1.182, 6.336], [1.847, 4.409, 17.388], [5.336, 5.483, 12.597], [7.196, 3.848, 15.756], [5.78, 9.753, 10.382], [7.615, 5.301, 8.741], [2.109, 6.927, 8.479], [10.08, 1.79, 8.335], [7.757, 6.392, 12.387], [6.416, 6.373, 8.949], [4.412, 10.348, 8.298], [3.906, 3.559, 7.818], [4.159, 0.345, 6.762], [7.529, 0.058, 12.008], [9.878, 7.926, 16.807], [9.396, 4.462, 7.059], [4.67, 2.95, 12.626], [4.357, 1.383, 10.544], [6.806, 7.455, 6.453], [1.114, 6.364, 7.347], [6.284, 1.548, 8.832], [2.072, 2.208, 8.935], [2.573, 7.153, 5.317], [4.028, 4.717, 8.939], [5.128, 5.672, 8.286], [0.316, 3.131, 10.601], [10.106, 7.95, 9.57], [6.64, 1.864, 7.267], [7.368, 5.939, 6.197], [2.777, 4.934, 12.211], [8.574, 0.82, 13.006], [9.714, 4.815, 12.193], [10.315, 9.019, 12.22], [9.496, 8.738, 6.525], [3.752, 9.564, 5.87], [1.523, 3.654, 6.826], [4.13, 1.444, 12.154], [0.649, 1.865, 9.615], [4.562, 4.211, 10.369], [0.493, 5.216, 5.13], [5.951, 8.27, 12.616], [6.892, 3.44, 6.99], [9.226, 2.158, 12.374], [9.544, 8.254, 8.086], [1.056, 6.641, 5.755], [9.472, 6.609, 10.267], [9.751, 9.066, 10.694], [0.856, 0.585, 10.535], [3.296, 7.754, 7.734], [2.926, 1.389, 6.608], [8.011, 1.134, 6.87], [9.662, 10.128, 13.181], [4.264, 4.384, 11.931], [10.473, 7.84, 5.572], [5.292, 7.533, 5.837], [9.605, 1.288, 6.841], [10.063, 10.273, 6.46], [5.228, 0.516, 9.51], [0.107, 3.94, 6.122], [7.954, 8.522, 5.983], [10.096, 2.412, 5.733], [6.258, 6.736, 12.027], [2.242, 0.744, 16.905], [5.092, 0.875, 17.098], [1.278, 4.237, 20.849], [7.997, 0.736, 22.231], [6.329, 2.505, 17.377], [3.996, 7.742, 20.656], [2.75, 0.738, 22.241], [5.411, 2.487, 21.13], [5.559, 6.407, 15.086], [1.054, 9.415, 17.21], [1.101, 2.456, 17.31], [9.248, 4.24, 20.645], [-0.052, 2.476, 18.987], [9.247, 0.739, 20.649], [4.046, 2.491, 22.607], [7.871, 5.695, 18.548], [3.996, 0.742, 20.653], [0.164, 5.988, 21.131], [0.878, 3.352, 13.395], [6.075, 6.807, 10.449], [7.544, 0.767, 16.928], [9.245, 7.739, 20.646], [1.277, 7.74, 20.851], [7.034, 7.651, 17.544], [9.295, 2.49, 22.605], [6.855, 9.489, 22.655], [6.854, 5.984, 22.66], [6.304, 9.545, 17.484], [5.411, 9.488, 21.133], [5.17, 6.089, 18.857], [4.548, 8.386, 16.838], [1.604, 2.488, 22.666], [8.881, 7.707, 18.519], [9.003, 0.762, 18.494], [7.896, 9.57, 18.787], [1.605, 9.489, 22.665], [-0.129, 9.406, 18.918], [2.749, 7.738, 22.243], [6.526, 0.738, 20.839], [3.996, 4.245, 20.655], [1.276, 0.738, 20.853], [5.053, 9.521, 19.057], [0.164, 2.488, 21.134], [4.893, 4.01, 16.912], [5.353, 4.545, 15.047], [9.23, 5.856, 15.211], [9.296, 9.484, 22.605], [8.0, 7.734, 22.232], [9.216, 4.261, 18.562], [6.853, 2.486, 22.654], [3.645, 0.714, 18.49], [3.558, 7.719, 18.554], [0.163, 9.487, 21.134], [5.018, 8.292, 14.924], [6.527, 4.238, 20.84], [2.528, 9.495, 18.68], [1.386, 6.091, 14.532], [1.85, 7.418, 17.369], [6.523, 7.736, 20.847], [2.749, 4.238, 22.242], [9.295, 5.985, 22.602], [7.999, 4.235, 22.23], [2.671, 5.954, 19.122], [-0.206, 0.696, 17.014], [4.046, 5.989, 22.617], [3.377, 8.657, 14.09], [1.603, 5.989, 22.662], [3.615, 4.257, 18.562], [3.419, 4.164, 14.701], [2.603, 2.453, 18.736], [4.048, 9.49, 22.611], [5.409, 5.986, 21.138], [1.927, 8.818, 13.861], [7.892, 1.215, 14.369], [0.854, 8.603, 15.01], [1.459, 5.961, 18.09], [2.621, 1.182, 12.496], [6.523, 6.361, 18.197], [7.891, 2.628, 18.618], [0.043, 7.004, 15.332], [9.775, 3.698, 16.705], [2.014, 4.646, 13.805], [10.054, 7.467, 12.711], [-0.036, 5.966, 18.876], [7.398, 0.33, 15.422], [8.764, 4.451, 15.723], [5.084, 0.268, 12.791], [5.148, 2.584, 19.022], [1.41, 9.304, 12.406], [1.699, 0.251, 11.746]]}, "run_times": ["melt and quench of 2 cells with the learned potential PET-MAD, 64 runs (162 atoms): 2,275 to 5,627 s each on 4 vCPUs (AMD EPYC, Intel Xeon).", "r²SCAN relaxation, 128 runs (162 atoms): 109 to 960 s each on 16 vCPUs (AMD EPYC, Intel Xeon).", "HSE06 single point, 4 runs (162 atoms): 334 to 816 s each on 16 vCPUs (AMD EPYC, Intel Xeon)."]}